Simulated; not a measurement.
{"formula": "Gd2Mo3O12", "space_group": "P-42_1m", "property": "lattice thermal conductivity", "of": {"temperature_K": 600}, "method": {"name": "the phonons' Boltzmann equation by relaxation times, with three-phonon and isotope scattering but none by spins, and wave-like tunnelling between branches, on forces from r²SCAN", "program": "The DFT code and phono3py 4.13, with our own scripts for the force constants", "known_error": "In our tests near 300 K, some in PBEsol, crystals that were too anharmonic for this method or had imaginary modes came out at 0.3 to 4 times the measured value."}, "notes": ["The crystal is taken as perfectly ordered, and any mixing of its elements on one kind of site, as in a solid solution, would usually lower the conductivity, and greatly if their masses differ widely.", "The remaining notes are on the crystal's structure and ground state.", "A real form can lie above another if it is made at high pressure or temperature. DFT can also misrank two forms, as r²SCAN puts rutile above anatase, and hcp Co above bcc.", "In a wide-gap oxide of Ti, V, Nb, Ta, Mo or W, the gap in r²SCAN is typically 0 to 15% below the measured edge of absorption, by our tests.", "r²SCAN can choose the wrong magnetic order, or give one to a crystal that really has none."], "caution": "Some of these results are doubtful; see the notes after them.", "structure": {"cell": {"a": 7.436, "c": 10.67}, "sites": [["Gd", "4e", 0.1874, 0.6874, 0.2616], ["Mo", "2a", 0, 0, 0], ["Mo", "4e", 0.2075, 0.7075, 0.6445], ["O", "4e", 0.1952, 0.6952, 0.4807], ["O", "4e", 0.3725, 0.8725, 0.6899], ["O", "8f", 0.0021, 0.2255, 0.7038], ["O", "8f", 0.0404, 0.8113, 0.0958]], "relaxed_in": "r²SCAN", "starting_structure": "a calculated one from the Materials Project"}, "values": {"conductivity_W_per_m_K": null}, "ground_state": {"method": "r²SCAN", "program": "dft", "energy_above_hull_meV_per_atom": 10, "magnetic_order": "antiferromagnetic", "kind_of_order_is_decided_in_this_method": false}, "notes_on_the_results": {"notes": ["The conductivity isn't settled, since the fitted force constants give imaginary phonons, among them one of 43i cm⁻¹ at A (in the Brillouin zone of P-42_1m), with 86% of its kinetic energy on O and 11% on Mo, so the crystal is probably unstable at 0 K in this method.", "With the imaginary modes simply left out, phono3py gives 0.78 W/(m K) at 600 K, as a mean over directions, with principal values from 0.76 to 0.79. That is by relaxation times and tunnelling, and without four-phonon scattering. It may be far off, and counts as no value. In our test in DFT, five real crystals with modes of up to 110i cm⁻¹ came out at 0.3 to 1.9 times their measured conductivities.", "The forces are those of the antiferromagnetic state that was calculated, at 0 K. Its spins then have less symmetry than the crystal, so the fit averages the force constants over their domains, and misses the harmonic forces by 0.1%. Heat that the spins carry is left out, and so is their scattering of phonons. That scattering would lower the lattice's part, above all where the spins are disordered. In our test at 300 K, MnF₂, MnO and MnTe, and NiO and Fe₂O₃ with a U, came out at 0.7 to 1.4 times their measured conductivities, but Cr₂O₃ at 3.4 times.", "Its harmonic spectrum, by frozen waves, isn't settled, since shifts of the atoms by about 0.003 Å changed the energy or the moments by more than harmonic forces allow. So its stability isn't known, and the same may have spoilt the numbers here.", "The remaining notes are on the crystal's structure and ground state.", "The crystal lies 10 meV per atom above another structure of this formula, a measured one (COD 4002087) in space group C2/c.", "The magnetic order is undecided, since the lowest states are too close to rank with confidence."]}, "run_times": {"this_property": ["Drawing of randomly displaced supercells: 2 s on 4 vCPUs (Intel Xeon).", "r²SCAN single point, 48 runs (spin-polarised): from 63 s (102 atoms, 2 k-points) to 22 min (170 atoms, 4 k-points) on 16 vCPUs, summing to 4.4 h.", "PBEsol+U single point, 2 runs (34 atoms, spin-polarised): 31 s (3×3×3 k-mesh) and 2.6 min (72 k-points) on 16 vCPUs (AMD EPYC).", "PBEsol+U relaxation (34 atoms, 3×3×3 k-mesh, spin-polarised, 5 steps): 1.7 min on 16 vCPUs (AMD EPYC).", "PBEsol+U single point with band energies, 2 runs (34 atoms, 72 k-points, spin-polarised): 1.9 min (bands at 40 k-points) and 2.4 min (bands at 54 k-points) on 16 vCPUs (AMD EPYC).", "PBEsol+U DFPT permittivity and Born charges with their ground state (34 atoms, 3×3×3 k-mesh, 4×4×4 k-mesh for the field's response in a reduced basis, spin-polarised): 7.6 min on 16 vCPUs (AMD EPYC).", "phono3py, harmonic phonons, after a fit of force constants to given forces (34 atoms, 125 q-points): 91 s on 16 vCPUs (Intel Xeon).", "phono3py, phonon Boltzmann transport by relaxation times with three-phonon scattering, after a fit of force constants to given forces (34 atoms, 125 q-points): 2.2 min on 16 vCPUs (Intel Xeon).", "Together these used 76 vCPU-hours."]}}